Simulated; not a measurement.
{"formula": "CeHo3S6", "space_group": "P2_1/m", "property": "refractive index and optical absorption", "method": {"name": "r²SCAN by independent particles, moved to HSE06's gap, without excitons, local fields, phonons or spin–orbit coupling", "program": "our DFT code", "known_error": "We have no test on magnets or with 4f electrons held in the core, and in our tests on 54 other crystals with direct gaps over 1.2 eV, it missed the refractive index measured below the gap by 3% on average."}, "notes": ["Spin–orbit coupling, which is left out, splits a partly filled f shell, and may change the gap and this spectrum markedly.", "The onsets share the error of HSE06's gap. We have no test on such magnets, and in our tests on 44 magnetic insulators of 3d metals HSE06 missed the measured gap by 0.7 eV on average.", "The remaining notes are on the crystal's structure and ground state.", "Ho is calculated as trivalent, with its 4f electrons held in the core, so their moment and levels are left out. Its PAW file is pslibrary's, regenerated with an added f projector that was set by agreement with VASP.", "r²SCAN leaves the 4f electron of trivalent Ce at the Fermi level, which can make an insulator a metal. A partly filled 4f shell has several states in r²SCAN, and a calculation can end in one that is up to 0.1 eV per atom above the lowest.", "Beside the open 4f shell of trivalent Ce, Eu or Yb, the gap in r²SCAN usually opens at the 4f levels, and was 4 to 8 times too narrow in our tests on five oxides.", "r²SCAN can choose the wrong magnetic order, or give one to a crystal that really has none."], "caution": "Some of these results are doubtful; see the notes after them.", "values": {"refractive_index_at_long_wavelengths": 2.39, "electronic_permittivity": 5.73, "refractive_index_at_589_nm": 2.47, "refractive_index_at_589_nm_by_polarisation": {"at 45° from b": 2.42, "at 41° from a": 2.49, "at 36° from c": 2.51}, "birefringence_at_long_wavelengths": 0.034, "birefringence_at_589_nm": 0.084, "abbe_number": null, "onset_of_direct_absorption_at_1_per_μm_eV": 1.84, "onset_above_band_gap_eV": 0.07, "onset_of_direct_absorption_at_10_per_μm_eV": 4.0, "direct_absorption_at_589_nm_per_μm": 0.91, "efficiency_of_an_ideal_solar_cell_0.5_μm_thick_by_direct_absorption_percent": 15.9}, "structure": {"cell": {"a": 11.041, "b": 3.98, "c": 11.305, "beta": 108.8}, "sites": [["Ce", "2e", 0.0494, 0.25, 0.1944], ["Ho", "2e", 0.1611, 0.25, 0.587], ["Ho", "2e", 0.4422, 0.25, 0.3331], ["Ho", "2e", 0.6792, 0.25, 0.0015], ["S", "2e", 0.1192, 0.25, 0.9631], ["S", "2e", 0.394, 0.25, 0.558], ["S", "2e", 0.478, 0.25, 0.1115], ["S", "2e", 0.7329, 0.25, 0.7714], ["S", "2e", 0.8033, 0.25, 0.2511], ["S", "2e", 0.9178, 0.25, 0.5928]], "relaxed_in": "r²SCAN", "starting_structure": "a calculated one from the Materials Project"}, "ground_state": {"method": "r²SCAN", "program": "our DFT code", "energy_above_hull_meV_per_atom": 0, "magnetic_order_without_the_4f_moments_of_Ho": "ferromagnetic", "kind_of_order_is_decided_in_this_method": false}, "notes_on_the_results": {"notes": ["Every transition is moved up by 1.30 eV, which makes the least direct gap 1.77 eV, as in HSE06. That is also its band gap.", "The transition across r²SCAN's least direct gap, at Γ, is weak: its Kane energy 2|p|²/m is 0.06 eV, as a mean over polarisations. The first transition at that point whose mean Kane energy is 1 eV or more lies 2.29 eV higher.", "Some polarisation reaches 1 per μm at 1.77 eV, and at 3.39 eV all of them do, a spread of 1.62 eV. The first polarisation lies at 38° from b and the last at 13° from b, 24° apart. In between, the strongest absorption falls back to 0.76 per μm, at 2.48 eV.", "Up to 9 eV, the mean ε₂, smoothed, has peaks of 0.29 at 2.0 eV and 8.8 at 8.1 eV.", "Light of 589 nm lies above the direct gap, so the index there is the real part of a complex one, which we haven't tested and which can change fast with the wavelength. The mean index rises by 0.0393 from 656 to 486 nm, for an Abbe number of 37.5, which doesn't count, since the crystal absorbs at or near those wavelengths.", "Sunlight (AM1.5G) offers 20.5 mA/cm² above the band gap of 1.77 eV, of which a film 500 nm thick on a mirror, with no reflection at its front, absorbs 11.9. With only the radiative loss of a perfect absorber with that gap, a film's efficiency would be 15.9%. That is as uncertain as the absorption near the edge.", "The shift exceeds the gap that it corrects, so the strength of the absorption near the edge is uncertain. Where that absorption is strong, the index is uncertain too, even at long wavelengths. In a magnet one shift for all transitions is crude, and those within an ion's own shell, which colour many such crystals, are missing. Its magnetic order, with its orbitals, has less symmetry than the given structure, and so adds to any difference between polarisations. Domains, or warmth, would average that part out. The 4f electrons of Ho are held in the core, so every transition from or to them is missing, and the real crystal can absorb light below these onsets. r²SCAN misplaces the f levels of Ce, so the transitions from or to them are unreliable.", "The remaining notes are on the crystal's structure and ground state.", "The magnetic order is undecided, since the lowest states are too close to rank with confidence.", "The gap depends on the order: in r²SCAN and on the same k-points, another state, with opposed spins and no net moment, has a gap that is 0.06 eV wider."]}, "run_times": {"this_property": ["Our DFT code, HSE06 single point with band energies (20 atoms, 20 k-points, bands at 5 k-points, spin-polarised): 58 min on 32 vCPUs (AMD EPYC).", "Our DFT code, r²SCAN single point with independent-particle optics, with its SCF unconverged, 2 runs (20 atoms, 90 k-points, 141 empty bands, spin-polarised): 5.6 to 9.8 min each on 16 vCPUs (AMD EPYC).", "Our DFT code, r²SCAN single point with independent-particle optics, 2 runs (20 atoms, 90 k-points, spin-polarised): 7.2 min (1 k-point for the optics, 79 empty bands) and 28 min (141 empty bands) on 32 vCPUs (AMD EPYC).", "Together these used 54 vCPU-hours."]}}